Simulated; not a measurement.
{"formula": "O", "space_group": "Fmmm", "property": "magnetic ground state among collinear orders", "method": {"name": "r²SCAN+rVV10", "program": "dft", "known_error": "On insulators without a U in our tests, it told rightly whether a magnet has a net moment or is an antiferromagnet in 124 of 135, missed measured ordered moments by 0.4 μB on average, and gave an order to 9 of 22 that really have none. Its competing phases and elements may have used any of our builds. Put on one zero, their energies agreed within 0.13 meV per atom in nine of ten, but about one magnetic run in fifty ended in another state."}, "notes": ["The moments are spins alone, and a site's is that within a sphere whose radius is about 0.4 of its atom's shortest bond.", "Where the moments lie on non-metals, the gap in r²SCAN+rVV10 can be far narrower than a hybrid functional's."], "values": {"magnetic_order": "antiferromagnetic", "kind_of_order_is_decided_in_this_method": true, "net_moment_μB_per_formula_unit": 0.0, "site_moments_μB": {"O": [0.54, -0.54]}, "list_of_orders": [{"order": "the ground state's order (spins opposed in all of the O–O pairs at 2.78 Å, none at 2.99 Å and all at 3.03 Å)", "energy_meV_per_magnetic_atom": -87}, {"order": "spins opposed in all of the O–O pairs at 2.78 Å, half at 2.99 Å and all at 3.03 Å", "energy_meV_per_magnetic_atom": -87}, {"order": "spins opposed in all of the O–O pairs at 2.78 Å, all at 2.99 Å and all at 3.03 Å", "energy_meV_per_magnetic_atom": -87}, {"order": "spins opposed in half of the O–O pairs at 2.78 Å, half at 2.99 Å and half at 3.03 Å", "energy_meV_per_magnetic_atom": -49}, {"order": "parallel spins", "energy_meV_per_magnetic_atom": 0}]}, "structure": {"cell": {"a": 3.337, "b": 4.446, "c": 7.377}, "sites": [["O", "8i", 0, 0, 0.0817]], "relaxed_in": "r²SCAN+rVV10", "starting_structure": "a calculated one from the Materials Project"}, "ground_state": {"method": "r²SCAN+rVV10", "program": "dft", "energy_above_hull_meV_per_atom": 0}, "notes_on_the_results": {"notes": ["By their coarse meshes of k-points, the list's energies can be several meV off. The list's structure is the one to which the ground state's order relaxed, which favours that order. Once they have relaxed too, others can lie far closer to it.", "The crystal's relaxation began in space group C2/m with 2 atoms in the primitive cell, and ended within 0.03 Å of the higher symmetry of space group Fmmm.", "Spins are parallel out to 1.21 Å, and opposed in all of the O–O pairs at 2.78 Å and in none at 2.99 Å. The spins form alternating (010) layers, 2.2 Å apart.", "This is the lowest state found from 21 collinear starts. The list's distances and energies, per O, are from rougher runs with fewer k-points, on one structure close to the final one. With the two compared states relaxed and with the full k-points, this state lies 30 meV per O below parallel spins. The list leaves out further states."]}}